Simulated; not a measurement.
{"material": "amorphous SiO₂/largely crystalline HfO₂ with an oxide layer of 75% Mg and 25% V", "family": "dipole layers between amorphous silica and largely crystalline hafnia", "design": {"dopant": "V", "codopant": "Mg", "share": 75}, "added_cations_1e14_per_cm2": {"Mg": 5.44, "V": 1.81}, "method": "Learned potentials made this structure. NEP89 quenched the two films, and PET-MAD relaxed them, and then, with every mass set to 25 u, melted the middle of the stack at 5000 K, held it at 3200 K for 4.5 ps, cooled it to 1400 K in 9 ps and then to 100 K, and relaxed it. r²SCAN at 500 eV (PAW, Γ point, dipole correction) then relaxed it for up to 12 steps, towards 0.12 eV/Å. Atoms tagged 0 stayed where the potentials put them, and those tagged 2 moved as one body. The undoped stacks' and crystalline oxides' values were calculated beforehand in the DFT code, with the same PAW files. A threshold shift is the vacuum step of a blank, which is the same stack with a layer of HfO₂, less this stack's.", "check_against_measurements": "This method missed its check: for six elements, differences between mean shifts were 0.32 V off, where 0.25 was allowed and predicting no change gives 0.44. That supports a large change's direction, and not its size. The other quantities are unchecked. No measured shift was compared for V.", "limits": "There is no silicon channel, gate metal or fixed charge, and the layer was put at the interface by hand. The potentials have no explicit long-range electrostatics. PET-MAD's energies favour large dipoles more than r²SCAN's do, so it probably exaggerates differences between layers. The slab's free faces can set its gap. The melt's height is fixed by an assumed volume for each oxide, which the added thickness mostly repeats.", "note": "This is one small glass. Its step scatters from glass to glass by 0.6 to 1.2 V, depending on the layer, so only the mean of many is a prediction. A state's shares are as the DFT code divides it among the atoms, and another division would give other shares.", "zero_of_the_shifts": "The blank only adds HfO₂ to HfO₂, which should shift nothing, yet its vacuum step lies 0.26 ± 0.05 V from that of the stack with no layer, for an unknown cause. So the zero of these shifts is unsure by about that much, and those from the blank were mostly more negative than the measured ones.", "threshold_shift_of_all_cells_V": {"mean": -0.298, "standard_error": 0.081, "cells": 127, "mean_from_the_stack_with_no_layer": -0.029}, "r2SCAN": {"vacuum_step_hafnia_less_silica_eV": -1.647, "slab_gap_eV": 2.402, "highest_filled_state_shares": {"O": 0.94, "Si": 0.04, "Hf": 0.0, "V": 0.0, "Mg": 0.02}, "lowest_empty_state_shares": {"O": 0.3, "Si": 0.01, "Hf": 0.03, "V": 0.65, "Mg": 0.0}, "threshold_shift_V": 0.186, "largest_force_left_eV_per_angstrom": 0.079, "dopants": {"Mg": {"effective_coordination_number": 3.94, "oxygen_bond_angstrom": 2.011, "share_of_its_oxygens_on_Si": 0.58, "share_of_its_oxygens_on_Hf": 0.37}, "V": {"effective_coordination_number": 3.75, "oxygen_bond_angstrom": 1.711, "share_of_its_oxygens_on_Si": 0.25, "share_of_its_oxygens_on_Hf": 0.5}}, "Si_O_Si_bridges": 41, "oxygens_on_one_Si": 14, "O_O_bonds": 0}, "structure_from_the_learned_potentials": {"cell_angstrom": [10.5, 10.5, 29.0], "elements": "O Si O O O O O O O O O O O Si Si Si O O Si Si O O O O Si Si O Si Si O Si O Si O O O O Si O Si Si O O O Si O O O O O Si O O O O O O O Si O Si O Si O O Si Si Si Si O O O Hf O O Hf Hf O O O O O O O O O O O O Hf O O O Hf O Hf O O O O O O Hf O Hf O O Hf Hf Hf O O Hf O O O Hf Hf O O O O Hf O Hf Hf O Hf O Hf O Hf O O Hf Hf O O O Hf O O O Hf O V O Mg O Mg Mg O Mg O O O V O O O Mg O Mg", "tags": "0110011100010000110011011111000110010011100000101001011000011110001100111112112222211121222111121121222111221121222211221121212211222112221112121111111111111111111", "positions_angstrom": [[9.02, 7.674, 6.306], [6.9, 8.932, 14.314], [4.472, 10.41, 11.565], [6.569, 7.898, 8.916], [5.704, 0.952, 7.957], [5.613, 9.531, 15.058], [7.709, 4.64, 14.942], [1.425, 5.387, 12.2], [7.184, 9.766, 6.368], [5.627, 4.313, 5.74], [6.888, 3.154, 7.624], [0.066, 7.449, 15.642], [9.786, 10.264, 6.265], [10.114, 6.482, 6.644], [3.222, 9.884, 6.586], [6.782, 3.162, 5.996], [6.34, 8.903, 12.713], [3.701, 6.285, 13.402], [4.653, 4.762, 7.005], [9.652, 3.538, 6.28], [5.822, 6.152, 10.667], [1.465, 7.768, 13.435], [3.261, 10.345, 8.138], [5.96, 2.68, 10.016], [6.604, 4.714, 13.762], [1.892, 7.797, 10.006], [1.831, 9.41, 9.963], [2.31, 6.686, 12.599], [9.175, 4.836, 8.902], [6.327, 1.685, 5.506], [5.993, 0.391, 6.434], [6.919, 9.978, 10.336], [3.404, 1.205, 11.753], [0.166, 2.249, 6.139], [3.303, 5.57, 6.581], [0.548, 7.13, 10.619], [5.41, 5.811, 7.971], [2.508, 6.942, 6.998], [2.699, 1.43, 10.258], [5.944, 2.582, 11.655], [7.766, 8.741, 9.638], [2.224, 7.022, 8.59], [3.272, 8.268, 6.505], [9.987, 6.098, 8.236], [8.67, 9.215, 6.796], [1.891, 0.118, 5.964], [8.394, 7.838, 10.758], [4.352, 3.371, 7.842], [6.625, 1.19, 12.211], [10.084, 5.055, 5.834], [0.534, 0.724, 6.668], [9.905, 4.688, 10.364], [1.067, 7.062, 6.286], [2.304, 1.065, 12.856], [6.769, 3.759, 12.41], [8.748, 9.251, 8.418], [8.274, 3.358, 5.424], [9.363, 3.619, 7.863], [5.638, 2.512, 8.43], [4.369, 2.504, 12.028], [6.099, 10.244, 11.684], [5.166, 4.294, 14.405], [0.015, 5.802, 11.426], [4.597, 10.316, 5.866], [0.81, 0.624, 8.298], [6.348, 6.304, 9.171], [1.316, 8.332, 14.979], [4.076, 5.412, 14.802], [2.168, 0.381, 9.187], [7.698, 5.417, 9.166], [6.55, 6.214, 13.176], [3.002, 7.373, 11.246], [0.155, 7.16, 17.755], [9.222, 8.585, 17.812], [3.799, 8.68, 19.954], [1.97, 0.819, 23.143], [2.097, 9.759, 19.436], [0.242, 6.042, 19.486], [3.719, 7.218, 23.575], [3.719, 10.025, 23.515], [7.218, 10.027, 23.523], [7.221, 1.968, 23.574], [3.72, 4.775, 23.521], [1.865, 8.112, 18.168], [7.153, 8.975, 19.986], [1.119, 5.267, 17.274], [8.96, 4.822, 21.567], [1.305, 0.441, 18.034], [8.969, 7.543, 21.759], [8.969, 0.821, 23.145], [5.468, 10.07, 21.562], [6.917, 9.624, 17.604], [0.06, 4.663, 14.936], [5.368, 9.925, 19.388], [0.207, 9.035, 19.964], [1.97, 6.07, 23.148], [5.86, 6.882, 18.284], [4.609, 6.306, 15.993], [8.959, 10.071, 21.561], [9.389, 5.992, 12.561], [7.218, 4.778, 23.529], [5.469, 4.822, 21.566], [5.471, 0.82, 23.147], [2.068, 3.067, 18.142], [5.38, 5.106, 19.312], [1.156, 9.956, 15.006], [3.72, 1.966, 23.573], [0.22, 3.406, 22.047], [0.043, 2.092, 18.011], [1.906, 4.739, 19.328], [1.967, 4.817, 21.565], [9.282, 1.152, 19.172], [3.722, 8.656, 22.044], [1.97, 2.291, 21.756], [5.47, 7.543, 21.762], [1.967, 10.066, 21.56], [3.746, 7.5, 17.405], [9.064, 4.728, 19.297], [0.218, 10.025, 23.513], [0.221, 7.218, 23.573], [5.792, 1.193, 18.46], [2.731, 4.569, 15.122], [0.22, 8.655, 22.043], [3.588, 0.741, 19.571], [7.22, 3.411, 22.05], [8.924, 9.811, 19.413], [7.221, 7.219, 23.576], [3.72, 3.407, 22.047], [0.165, 3.462, 19.811], [5.648, 0.375, 16.515], [0.222, 1.966, 23.572], [8.968, 6.072, 23.15], [5.472, 2.293, 21.761], [7.195, 4.267, 19.84], [7.413, 7.698, 17.258], [5.471, 6.071, 23.151], [8.97, 2.295, 21.759], [0.219, 4.776, 23.518], [4.381, 9.415, 17.584], [4.033, 2.323, 18.382], [3.809, 3.727, 19.935], [1.97, 7.54, 21.758], [7.012, 1.769, 15.714], [7.219, 8.66, 22.047], [8.142, 9.988, 14.354], [8.545, 1.039, 15.107], [7.5, 7.673, 15.204], [7.703, 6.26, 11.566], [5.455, 3.828, 17.798], [7.265, 3.604, 16.637], [2.177, 0.545, 16.297], [9.462, 1.809, 13.973], [0.823, 1.148, 13.973], [9.472, 0.92, 16.474], [3.915, 1.406, 16.536], [8.643, 6.148, 17.828], [1.248, 4.132, 15.884], [1.091, 2.355, 15.85], [3.451, 5.961, 18.789], [2.667, 7.942, 15.752], [9.164, 6.1, 14.539], [9.051, 3.495, 17.665], [5.097, 7.11, 12.142]]}, "structure_after_r2SCAN": {"cell_angstrom": [10.5, 10.5, 29.0], "elements": "O Si O O O O O O O O O O O Si Si Si O O Si Si O O O O Si Si O Si Si O Si O Si O O O O Si O Si Si O O O Si O O O O O Si O O O O O O O Si O Si O Si O O Si Si Si Si O O O Hf O O Hf Hf O O O O O O O O O O O O Hf O O O Hf O Hf O O O O O O Hf O Hf O O Hf Hf Hf O O Hf O O O Hf Hf O O O O Hf O Hf Hf O Hf O Hf O Hf O O Hf Hf O O O Hf O O O Hf O V O Mg O Mg Mg O Mg O O O V O O O Mg O Mg", "tags": "0110011100010000110011011111000110010011100000101001011000011110001100111112112222211121222111121121222111221121222211221121212211222112221112121111111111111111111", "positions_angstrom": [[9.02, 7.674, 6.306], [6.694, 8.992, 14.177], [4.369, 10.454, 11.498], [6.569, 7.898, 8.916], [5.704, 0.952, 7.957], [5.384, 9.653, 14.824], [7.66, 4.686, 14.85], [1.375, 5.36, 12.159], [7.184, 9.766, 6.368], [5.627, 4.313, 5.74], [6.888, 3.154, 7.624], [-0.167, 7.497, 15.48], [9.786, 10.264, 6.265], [10.114, 6.482, 6.644], [3.222, 9.884, 6.586], [6.782, 3.162, 5.996], [6.196, 8.89, 12.566], [3.587, 6.282, 13.391], [4.653, 4.762, 7.005], [9.652, 3.538, 6.28], [5.805, 6.172, 10.654], [1.311, 7.77, 13.304], [3.261, 10.345, 8.138], [5.922, 2.679, 10.015], [6.534, 4.758, 13.697], [1.863, 7.799, 9.988], [1.82, 9.413, 9.964], [2.221, 6.681, 12.559], [9.175, 4.836, 8.902], [6.327, 1.685, 5.506], [5.993, 0.391, 6.434], [6.82, 10.033, 10.24], [3.324, 1.251, 11.732], [0.166, 2.249, 6.139], [3.303, 5.57, 6.581], [0.516, 7.122, 10.587], [5.41, 5.811, 7.971], [2.508, 6.942, 6.998], [2.654, 1.476, 10.228], [5.876, 2.583, 11.646], [7.729, 8.799, 9.62], [2.224, 7.022, 8.59], [3.272, 8.268, 6.505], [9.987, 6.098, 8.236], [8.67, 9.215, 6.796], [1.891, 0.118, 5.964], [8.386, 7.984, 10.788], [4.352, 3.371, 7.842], [6.534, 1.176, 12.184], [10.084, 5.055, 5.834], [0.534, 0.724, 6.668], [9.917, 4.651, 10.342], [1.067, 7.062, 6.286], [2.21, 1.113, 12.823], [6.692, 3.752, 12.402], [8.748, 9.251, 8.418], [8.274, 3.358, 5.424], [9.363, 3.619, 7.863], [5.638, 2.512, 8.43], [4.302, 2.534, 12.026], [5.989, 10.263, 11.585], [5.123, 4.365, 14.421], [-0.025, 5.789, 11.387], [4.597, 10.316, 5.866], [0.81, 0.624, 8.298], [6.348, 6.304, 9.171], [1.095, 8.364, 14.824], [4.01, 5.469, 14.8], [2.168, 0.381, 9.187], [7.698, 5.417, 9.166], [6.442, 6.25, 13.119], [2.963, 7.359, 11.227], [-0.147, 7.249, 17.607], [8.892, 8.643, 17.618], [3.484, 8.765, 19.711], [1.642, 0.901, 22.918], [1.775, 9.855, 19.228], [-0.078, 6.123, 19.323], [3.391, 7.3, 23.35], [3.391, 10.107, 23.291], [6.89, 10.109, 23.298], [6.893, 2.05, 23.349], [3.392, 4.857, 23.296], [1.558, 8.22, 17.969], [6.837, 9.06, 19.77], [0.806, 5.364, 17.128], [8.632, 4.904, 21.342], [1.026, 0.541, 17.824], [8.641, 7.625, 21.535], [8.641, 0.903, 22.921], [5.14, 10.152, 21.337], [6.619, 9.713, 17.405], [0.105, 4.722, 14.749], [5.063, 10.026, 19.164], [-0.119, 9.104, 19.736], [1.642, 6.152, 22.923], [5.562, 6.98, 18.234], [4.518, 6.468, 15.922], [8.631, 10.153, 21.337], [9.324, 6.007, 12.488], [6.89, 4.86, 23.304], [5.141, 4.904, 21.342], [5.143, 0.902, 22.922], [1.769, 3.21, 17.816], [5.061, 5.178, 19.127], [0.91, 9.978, 14.821], [3.392, 2.048, 23.348], [-0.108, 3.488, 21.823], [-0.272, 2.156, 17.769], [1.582, 4.831, 19.109], [1.639, 4.899, 21.34], [8.983, 1.226, 18.943], [3.394, 8.738, 21.82], [1.642, 2.373, 21.531], [5.142, 7.625, 21.537], [1.639, 10.148, 21.335], [3.471, 7.608, 17.289], [8.751, 4.789, 19.084], [-0.11, 10.107, 23.288], [-0.107, 7.3, 23.348], [5.499, 1.296, 18.243], [2.735, 4.572, 15.25], [-0.108, 8.737, 21.819], [3.29, 0.829, 19.348], [6.892, 3.493, 21.826], [8.6, 9.892, 19.191], [6.893, 7.301, 23.351], [3.392, 3.489, 21.822], [-0.122, 3.525, 19.583], [5.388, 0.475, 16.293], [-0.106, 2.048, 23.348], [8.64, 6.154, 22.926], [5.144, 2.375, 21.537], [6.882, 4.312, 19.63], [7.082, 7.757, 17.118], [5.143, 6.153, 22.926], [8.642, 2.377, 21.534], [-0.109, 4.858, 23.294], [4.103, 9.52, 17.357], [3.739, 2.403, 18.148], [3.467, 3.786, 19.71], [1.642, 7.622, 21.533], [6.766, 1.848, 15.49], [6.891, 8.742, 21.823], [7.95, 10.035, 14.185], [8.299, 1.119, 14.872], [7.236, 7.757, 15.1], [7.651, 6.444, 11.585], [5.145, 3.918, 17.595], [6.971, 3.66, 16.467], [1.928, 0.586, 16.091], [9.242, 1.879, 13.754], [0.612, 1.215, 13.79], [9.21, 0.989, 16.252], [3.648, 1.484, 16.316], [8.333, 6.211, 17.649], [1.161, 4.133, 15.815], [0.871, 2.365, 15.637], [3.14, 6.04, 18.613], [2.442, 7.968, 15.605], [9.128, 6.073, 14.465], [8.748, 3.556, 17.464], [4.96, 7.106, 12.071]]}, "run_times": ["melt and quench of 2 cells with the learned potential PET-MAD, 64 runs (163 atoms): 3,228 to 6,364 s each on 4 vCPUs (AMD EPYC, Intel Xeon).", "r²SCAN relaxation, 128 runs (163 atoms): 107 to 753 s each on 16 vCPUs (AMD EPYC, Intel Xeon).", "HSE06 single point, 4 runs (163 atoms): 547 to 902 s each on 16 vCPUs (AMD EPYC, Intel Xeon)."]}